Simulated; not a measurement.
{"formula": "K3NaCr2O8", "space_group": "P-3m1", "property": "electronic permittivity and Born charges", "method": {"name": "HSE06 perturbation theory, with the ions held, on the structure from r²SCAN", "program": "dft", "known_error": "In our tests of HSE06 on 19 crystals without moments, the electronic permittivity was typically 2% from the measured one, and at worst 35% too low."}, "notes": ["The indices and the reflectance, at normal incidence, hold well below the gap and above the vibrations, and the polarisability is by Clausius and Mossotti's relation. A single permittivity is a mean over directions, and the single index and the reflectance follow from the mean electronic permittivity. The principal indices are listed lowest first, and the birefringence is their spread.", "Tensors have x along a and y in the plane of a and b, and a Born tensor is that of the atom at its site's listed position, with a row for each direction of the field. An element's sites are numbered in the structure's order.", "The structure's stability wasn't tested in HSE06.", "The remaining notes are on the crystal's structure and ground state.", "In a chromate or an alkali metal's vanadate, the gap in r²SCAN can be too wide, as four were by 15 to 23% in our tests."], "values": {"electronic_permittivity": 2.65, "refractive_index": 1.63, "principal_refractive_indices": [1.623, 1.623, 1.638], "birefringence": 0.015, "reflectance_below_the_gap": 0.057, "electronic_polarisability_Å3_per_formula_unit": 18.6, "electronic_permittivity_tensor": [[2.64, 0, 0], [0, 2.64, 0], [0, 0, 2.68]], "born_charges_e": [{"site": "K1", "mean": 1.22, "tensor": [[1.35, 0, 0], [0, 1.35, 0], [0, 0, 0.95]]}, {"site": "K2", "mean": 1.22, "tensor": [[1.11, 0, 0], [0, 1.11, 0], [0, 0, 1.43]]}, {"site": "Na", "mean": 1.45, "tensor": [[1.47, 0, 0], [0, 1.47, 0], [0, 0, 1.42]]}, {"site": "Cr", "mean": 2.92, "tensor": [[2.88, 0, 0], [0, 2.88, 0], [0, 0, 3.0]]}, {"site": "O1", "mean": -1.23, "tensor": [[-0.55, 0, 0], [0, -0.55, 0], [0, 0, -2.59]]}, {"site": "O2", "mean": -1.41, "tensor": [[-2.02, 0.7, -0.56], [0.7, -1.22, 0.32], [-0.52, 0.3, -1.01]]}]}, "measured": ["Measured: refractive index 1.7278 (hexagonal, at 589 nm, in the basal plane)."], "structure": {"cell": {"a": 5.814, "c": 7.478}, "sites": [["K", "1a", 0, 0, 0], ["K", "2d", "1/3", "2/3", 0.3386], ["Na", "1b", 0, 0, 0.5], ["Cr", "2d", "1/3", "2/3", 0.7762], ["O", "2d", "1/3", "2/3", 0.9928], ["O", "6i", 0.1802, 0.8198, 0.6983]], "relaxed_in": "r²SCAN", "starting_structure": "a measured one from the Crystallography Open Database"}, "ground_state": {"method": "r²SCAN", "program": "dft", "energy_above_hull_meV_per_atom": 0, "magnetic_order": "none"}, "run_times": {"this_property": ["HSE06 single point (14 atoms, 18 k-points): 8 s on 16 vCPUs (AMD EPYC).", "HSE06 DFPT permittivity and Born charges with their ground state (14 atoms, 18 k-points, further k-points of its own for the field's response): 36 s on 16 vCPUs (AMD EPYC).", "Together these used 12 vCPU-minutes."]}}